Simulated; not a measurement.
{"formula": "Ce4Te3S4", "space_group": "C2/m", "property": "altermagnetism and spin splitting", "method": {"name": "r²SCAN+rVV10", "program": "dft", "known_error": "Its classing of a given order agreed with a second analysis for all 137 antiferromagnets in our tests, so it is as sure as the calculated order and structure."}, "notes": ["These values belong to the calculated collinear order, which may well not be the real one, and another order would have others.", "In the calculated order, spins are opposed in all of the Ce–Ce pairs at 4.32 Å and in none at 4.36 Å. The real crystal's pattern can be another.", "The values leave out spin–orbit coupling.", "The remaining notes are on the crystal's structure and ground state.", "r²SCAN leaves the 4f electron of trivalent Ce at the Fermi level, which can make an insulator a metal. A partly filled 4f shell has several states in r²SCAN, and a calculation can end in one that is up to 0.1 eV per atom above the lowest.", "Beside the open 4f shell of trivalent Ce, Eu or Yb, the gap in r²SCAN+rVV10 usually opens at the 4f levels, and was 4 to 8 times too narrow in our tests on five oxides.", "r²SCAN+rVV10 can choose the wrong magnetic order, or give one to a crystal that really has none."], "caution": "Some of these results are doubtful; see the notes after them.", "values": {"is_altermagnet": false, "largest_spin_moment_within_a_sphere_μB": 1.0, "best_other_order_less_best_altermagnet_meV_per_magnetic_atom": -0.8}, "structure": {"cell": {"a": 6.972, "b": 14.364, "c": 6.955, "beta": 101.26}, "sites": [["Ce", "8j", 0.2418, 0.3409, 0.7461], ["Te", "2a", 0, 0, 0], ["Te", "4i", 0.3704, 0, 0.6308], ["S", "4g", 0, 0.278, 0], ["S", "4h", 0, 0.216, 0.5]], "relaxed_in": "r²SCAN+rVV10", "starting_structure": "a calculated one, made by putting other elements into a structure from the Materials Project or the Crystallography Open Database and relaxing it with the learned potential PET-OMat"}, "ground_state": {"method": "r²SCAN+rVV10", "program": "dft", "energy_above_hull_meV_per_atom": 26, "magnetic_order": "antiferromagnetic", "kind_of_order_is_decided_in_this_method": false}, "notes_on_the_results": {"notes": ["It isn't an altermagnet, since an inversion takes one spin's atoms to the other's, which makes the two spins' bands the same at every k-point. Of the orders that were searched, the best altermagnet lies within 1 meV per Ce of it, which is too close to rank. That compares the best order of each sort on the structure and k-points of the search's rougher runs, and so leaves out what each gains by relaxing.", "The remaining notes are on the crystal's structure and ground state.", "The magnetic order is undecided, since the lowest states are too close to rank with confidence.", "The gap depends on the order: in r²SCAN+rVV10 and on the same k-points, another state, with a net moment of 4.0 μB per formula unit, has a gap that is 0.11 eV narrower."]}}